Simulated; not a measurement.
{"material": "amorphous Al₂O₃ on monolayer WSe₂", "family": "amorphous insulators on monolayer channels", "design": {"channel": "WSe2", "host": "Al", "guest": null, "share": 0.4, "nitrogen": 0}, "what": "one periodic stack of amorphous Al₂O₃ and monolayer WSe₂, with two interfaces", "formula": "Al58W12H8O91Se24", "method": "A stack is periodic, with one perfect trigonal prismatic sheet of 12 formula units between the two faces of a film of the insulator. The film was melted and quenched alone by the learned potential PET-MAD, with every mass set to 25 u, and four hydrogens on each face, which extra anions balance (two H₂O in an oxide). Restraints kept it within 21 Å, the anions apart, and each hydrogen on an anion near its face. That potential, with D3's dispersion, laid the sheet on the film and set the stack's height. Then r²SCAN+rVV10 relaxed its atoms for up to about eight steps at Γ, and r²SCAN at one other k-point lined up the sheet and the film's middle by the potentials at their atoms. The insulator's edges are medians over 6 cells of the glass alone, which PET-MAD quenched and r²SCAN relaxed. They are from PBE0 with 1/ε∞ of exact exchange, in one snapshot of PET-MAD's zero-point and 300 K vibrations. The sheet is cut from the 2H crystal, as r²SCAN+rVV10 relaxes that. Its edges are the free sheet's in HSE06, each moved as spin–orbit coupling moves r²SCAN's. The code is our DFT code, but for the crystal, the spin–orbit shifts and the glass's ε∞, which are VASP's.", "check_against_measurements": {"summary": "This method failed its check, against 20 barriers for holes by photoemission on MoS₂ and WS₂ of one or more layers. A change of insulator was 1.31 eV off (root mean square), where 0.5 was allowed and predicting no change gives 1.28. The values were 1.0 eV off, and the worst, one each of TiO₂ and ZnO, 2.5 eV. Three changes of channel on silica were 0.95 eV off, against 0.57. Six conduction edges by internal photoemission were from 0.4 eV too low to 1.4 eV too high. These figures are from before hydrogen was tethered to the anions in the melt. The channel's gap, which the barrier for electrons subtracts, is unchecked, as are the density, the permittivity and the bonds.", "properties": {}}, "caveats": ["The barriers rest on the dipoles of the film's faces, which the potential and the assumed amount of hydrogen set, and the standard errors leave that out. The potential feels no long-range field, and nothing keeps a film unpolarised. So a stack's barriers are for the film's middle, between faces whose own can differ by 2 eV. An insulator that is grown on a sheet may meet it quite differently, and its screening of the sheet's gap isn't included.", "A stack has a gap if r²SCAN gives it over 0.3 eV at its one k-point. The others are averaged in, and the mean is unsound if they are the majority.", "By our own rule, a cell is partly crystallised if its cations' strongest Bragg peak is over half a perfect crystal's. Glassy ones have 0.15 to 0.4 of it, and some lie between.", "The hybrid's gaps of these glasses can miss those of real films by about 2 eV either way. Silica's is 9.9 eV against a measured 8.9 (Afanas'ev and Stesmans, 2000).", "The quick quench leaves defects in some films, such as molecules of water, or silicon with under four anions."], "this_stack": {"electron_barrier_ev": 1.026, "hole_barrier_ev": 4.461, "r2scan_gap_at_one_k_point_ev": 2.286}, "mean_of_all_stacks": {"electron_barrier_ev": 1.333, "hole_barrier_ev": 4.154, "percent_with_a_gap": 100.0}, "partly_crystallised": false, "strongest_bragg_peak_of_the_cations": 0.281, "closest_pair_across_without_hydrogen": {"atoms": "Se–O", "angstrom": 2.97}, "hydrogens_on_no_anion": 0, "quench_ps": 14.4, "structure_from_learned_potential": {"lattice_angstrom": [[11.424, 0.0, 0.0], [-5.712, 9.894, 0.0], [0.0, 0.0, 25.611]], "sites_fractional": [["W", 0.1758, 0.6735, 0.0716], ["Se", 0.8418, 0.3395, 0.007], ["Se", 0.8436, 0.3409, 0.1371], ["W", 0.3423, 0.0067, 0.0714], ["Se", 0.0088, 0.6728, 0.0066], ["Se", 0.0094, 0.6734, 0.1369], ["W", 0.1739, 0.1721, 0.0705], ["Se", 0.842, 0.8406, 0.007], ["Se", 0.8425, 0.8392, 0.1374], ["W", 0.3428, 0.5106, 0.0701], ["Se", 0.0069, 0.1725, 0.0068], ["Se", 0.0109, 0.1749, 0.1367], ["W", 0.5083, 0.8394, 0.0724], ["Se", 0.1747, 0.5074, 0.0058], ["Se", 0.1768, 0.5076, 0.1363], ["W", 0.5111, 0.3408, 0.0703], ["Se", 0.1752, 0.0054, 0.0062], ["Se", 0.1749, 0.0064, 0.1354], ["W", 0.676, 0.6738, 0.0719], ["Se", 0.3424, 0.3404, 0.0058], ["Se", 0.3428, 0.3435, 0.1324], ["W", 0.843, 0.0062, 0.0729], ["Se", 0.5113, 0.6762, 0.0062], ["Se", 0.5083, 0.6728, 0.1367], ["W", 0.6762, 0.1746, 0.0724], ["Se", 0.3432, 0.84, 0.0068], ["Se", 0.3416, 0.8407, 0.1369], ["W", 0.8427, 0.5068, 0.0719], ["Se", 0.5103, 0.1726, 0.0063], ["Se", 0.5084, 0.1744, 0.1362], ["W", 0.0079, 0.839, 0.0715], ["Se", 0.6775, 0.5083, 0.0063], ["Se", 0.6752, 0.5057, 0.1364], ["W", 0.0095, 0.3411, 0.0717], ["Se", 0.6761, 0.0066, 0.009], ["Se", 0.6755, 0.0074, 0.1375], ["O", 0.7288, 0.1229, 0.6682], ["Al", 0.481, 0.7131, 0.6779], ["O", 0.0168, 0.8758, 0.6015], ["O", 0.0951, 0.5194, 0.4678], ["O", 0.5226, 0.6256, 0.4923], ["O", 0.7069, 0.0593, 0.7776], ["Al", 0.9531, 0.3567, 0.4797], ["O", 0.4023, 0.0071, 0.4836], ["O", 0.9014, 0.8, 0.3769], ["O", 0.7641, 0.0884, 0.515], ["O", 0.8855, 0.8681, 0.6934], ["Al", 0.9573, 0.9754, 0.6418], ["O", 0.6794, 0.0558, 0.892], ["O", 0.243, 0.0066, 0.799], ["O", 0.1604, 0.4588, 0.3643], ["Al", 0.2632, 0.5563, 0.7668], ["O", 0.0275, 0.071, 0.5513], ["Al", 0.9454, 0.138, 0.3412], ["O", 0.4218, 0.2298, 0.4172], ["O", 0.2885, 0.3748, 0.443], ["O", 0.5965, 0.384, 0.6932], ["Al", 0.5748, 0.0432, 0.5129], ["Al", 0.7485, 0.974, 0.465], ["Al", 0.9095, 0.1406, 0.5567], ["O", 0.2592, 0.9819, 0.4072], ["O", 0.294, 0.1824, 0.3276], ["O", 0.1142, 0.1292, 0.6469], ["O", 0.3977, 0.2477, 0.6169], ["O", 0.8267, 0.9986, 0.6094], ["Al", 0.6507, 0.5969, 0.512], ["Al", 0.1999, 0.8323, 0.3684], ["O", 0.557, 0.5223, 0.5789], ["Al", 0.4034, 0.7821, 0.5897], ["O", 0.7431, 0.5599, 0.351], ["O", 0.5704, 0.8997, 0.4717], ["Al", 0.197, 0.2013, 0.2751], ["O", 0.3027, 0.8718, 0.7302], ["Al", 0.8845, 0.2858, 0.6632], ["O", 0.522, 0.3863, 0.2902], ["O", 0.1378, 0.5893, 0.7547], ["Al", 0.0443, 0.5126, 0.3941], ["O", 0.0717, 0.2347, 0.298], ["O", 0.046, 0.8584, 0.4909], ["O", 0.7945, 0.5926, 0.7225], ["Al", 0.6737, 0.633, 0.3917], ["Al", 0.4499, 0.7491, 0.3553], ["O", 0.5973, 0.644, 0.6759], ["O", 0.1195, 0.4819, 0.5752], ["Al", 0.1391, 0.73, 0.7353], ["Al", 0.234, 0.1481, 0.7828], ["Al", 0.095, 0.7729, 0.6107], ["Al", 0.7466, 0.1944, 0.3906], ["O", 0.5888, 0.4167, 0.4901], ["O", 0.8589, 0.9686, 0.3138], ["O", 0.458, 0.0784, 0.2746], ["O", 0.5791, 0.1966, 0.5493], ["O", 0.287, 0.3934, 0.2638], ["Al", 0.1717, 0.2539, 0.489], ["O", 0.0762, 0.0192, 0.2645], ["Al", 0.3843, 0.0005, 0.7793], ["Al", 0.8869, 0.3806, 0.29], ["Al", 0.4553, 0.7247, 0.4771], ["O", 0.5672, 0.7784, 0.606], ["Al", 0.4876, 0.9874, 0.3183], ["O", 0.3147, 0.268, 0.83], ["O", 0.5128, 0.1355, 0.7421], ["O", 0.2543, 0.4037, 0.7482], ["Al", 0.1911, 0.1386, 0.5847], ["Al", 0.6711, 0.321, 0.5027], ["O", 0.3153, 0.2175, 0.7209], ["O", 0.4409, 0.082, 0.6495], ["O", 0.4282, 0.6841, 0.7432], ["Al", 0.3284, 0.5044, 0.3926], ["Al", 0.4562, 0.3841, 0.443], ["Al", 0.4295, 0.1265, 0.5846], ["O", 0.3275, 0.641, 0.64], ["O", 0.3992, 0.5916, 0.3251], ["O", 0.0397, 0.4353, 0.2572], ["O", 0.8407, 0.221, 0.3289], ["O", 0.9469, 0.51, 0.3385], ["O", 0.3175, 0.19, 0.2306], ["O", 0.6434, 0.1941, 0.4549], ["Al", 0.6171, 0.5381, 0.721], ["O", 0.8719, 0.6613, 0.273], ["O", 0.0477, 0.7269, 0.6774], ["O", 0.5308, 0.9608, 0.5764], ["O", 0.0767, 0.6867, 0.3996], ["Al", 0.4306, 0.2099, 0.2842], ["O", 0.5167, 0.8868, 0.6741], ["Al", 0.6784, 0.1484, 0.7327], ["Al", 0.3638, 0.417, 0.8014], ["O", 0.3483, 0.8354, 0.346], ["Al", 0.7759, 0.4391, 0.6957], ["O", 0.3356, 0.7129, 0.5269], ["Al", 0.9317, 0.7582, 0.7158], ["O", 0.2672, 0.2981, 0.548], ["O", 0.0424, 0.6425, 0.5631], ["O", 0.855, 0.9102, 0.4788], ["Al", 0.9397, 0.886, 0.5394], ["Al", 0.6362, 0.9711, 0.8332], ["O", 0.2653, 0.0466, 0.5549], ["Al", 0.3972, 0.3919, 0.5944], ["O", 0.0848, 0.1362, 0.7523], ["Al", 0.2347, 0.1289, 0.3932], ["O", 0.6234, 0.8144, 0.8327], ["O", 0.1917, 0.1213, 0.4634], ["O", 0.7475, 0.3819, 0.2645], ["O", 0.063, 0.3442, 0.6759], ["Al", 0.5126, 0.6762, 0.8013], ["O", 0.5383, 0.5352, 0.78], ["O", 0.3494, 0.5557, 0.8274], ["Al", 0.9985, 0.9323, 0.3274], ["O", 0.0604, 0.0771, 0.3731], ["O", 0.5659, 0.0986, 0.3713], ["O", 0.7749, 0.7311, 0.5583], ["O", 0.0389, 0.7858, 0.771], ["Al", 0.658, 0.9747, 0.6264], ["O", 0.867, 0.4413, 0.6404], ["Al", 0.9348, 0.663, 0.3426], ["Al", 0.1845, 0.27, 0.6971], ["O", 0.6325, 0.7646, 0.3816], ["Al", 0.4533, 0.4973, 0.2861], ["Al", 0.7155, 0.9154, 0.3493], ["O", 0.0901, 0.8371, 0.3217], ["O", 0.2975, 0.3997, 0.6446], ["Al", 0.1523, 0.4137, 0.2937], ["O", 0.893, 0.3413, 0.4172], ["O", 0.8463, 0.3971, 0.5196], ["Al", 0.4505, 0.2174, 0.689], ["Al", 0.7049, 0.5023, 0.2842], ["Al", 0.3824, 0.919, 0.6699], ["Al", 0.2289, 0.9925, 0.4855], ["O", 0.9019, 0.2678, 0.5935], ["Al", 0.9404, 0.4457, 0.5803], ["O", 0.3733, 0.6689, 0.4167], ["Al", 0.1926, 0.4696, 0.6343], ["Al", 0.9111, 0.8097, 0.4443], ["O", 0.6157, 0.6074, 0.2583], ["O", 0.5738, 0.8945, 0.3161], ["Al", 0.4673, 0.1045, 0.4247], ["O", 0.7829, 0.0498, 0.4003], ["O", 0.8067, 0.321, 0.7254], ["O", 0.498, 0.5025, 0.3931], ["O", 0.7595, 0.6529, 0.4542], ["O", 0.4575, 0.9487, 0.829], ["Al", 0.1586, 0.6081, 0.5264], ["O", 0.0182, 0.2539, 0.4993], ["Al", 0.6478, 0.6827, 0.6075], ["O", 0.2753, 0.8302, 0.6159], ["H", 0.6634, 0.7012, 0.2488], ["H", 0.3528, 0.2574, 0.2032], ["H", 0.1243, 0.9771, 0.2502], ["H", 0.932, 0.6674, 0.2454], ["H", 0.7228, 0.0279, 0.9171], ["H", 0.0048, 0.1263, 0.7689], ["H", 0.4291, 0.9512, 0.8643], ["H", 0.1081, 0.877, 0.7865]]}, "structure_after_r2scan": {"lattice_angstrom": [[11.424, 0.0, 0.0], [-5.712, 9.894, 0.0], [0.0, 0.0, 25.611]], "sites_fractional": [["W", 0.2058, 0.6921, 0.0712], ["Se", 0.8725, 0.3578, 0.0064], ["Se", 0.8732, 0.3592, 0.1373], ["W", 0.3731, 0.0258, 0.0708], ["Se", 0.0389, 0.691, 0.0058], ["Se", 0.0391, 0.6917, 0.1365], ["W", 0.2051, 0.1911, 0.0706], ["Se", 0.8718, 0.8596, 0.0063], ["Se", 0.8723, 0.8569, 0.137], ["W", 0.3727, 0.5285, 0.0701], ["Se", 0.0381, 0.1916, 0.0064], ["Se", 0.0418, 0.1934, 0.1375], ["W", 0.5393, 0.8588, 0.0717], ["Se", 0.2043, 0.5253, 0.0056], ["Se", 0.2067, 0.5265, 0.1366], ["W", 0.5409, 0.3585, 0.0701], ["Se", 0.2054, 0.0245, 0.0054], ["Se", 0.2041, 0.0225, 0.135], ["W", 0.7053, 0.6919, 0.0711], ["Se", 0.3726, 0.3593, 0.0053], ["Se", 0.3748, 0.3627, 0.133], ["W", 0.8742, 0.0259, 0.0727], ["Se", 0.5403, 0.6943, 0.0054], ["Se", 0.5386, 0.6922, 0.1364], ["W", 0.706, 0.1931, 0.0721], ["Se", 0.3734, 0.8588, 0.0059], ["Se", 0.3723, 0.8594, 0.1365], ["W", 0.8729, 0.5249, 0.0713], ["Se", 0.5407, 0.1915, 0.0054], ["Se", 0.5384, 0.1925, 0.1367], ["W", 0.038, 0.8571, 0.0707], ["Se", 0.7073, 0.5263, 0.0056], ["Se", 0.7056, 0.5245, 0.1361], ["W", 0.0395, 0.3589, 0.0718], ["Se", 0.7081, 0.0262, 0.0084], ["Se", 0.7059, 0.0258, 0.1375], ["O", 0.7209, 0.1182, 0.6682], ["Al", 0.475, 0.7088, 0.6778], ["O", 0.0097, 0.8714, 0.602], ["O", 0.088, 0.5149, 0.4681], ["O", 0.5169, 0.6251, 0.494], ["O", 0.6954, 0.0505, 0.7771], ["Al", 0.9468, 0.3521, 0.4798], ["O", 0.3947, 0.0022, 0.4839], ["O", 0.8959, 0.7961, 0.377], ["O", 0.7572, 0.0824, 0.5153], ["O", 0.8794, 0.8647, 0.6945], ["Al", 0.9494, 0.9708, 0.6424], ["O", 0.6622, 0.0556, 0.8905], ["O", 0.2349, 0.0018, 0.7995], ["O", 0.1546, 0.4551, 0.3639], ["Al", 0.2585, 0.5531, 0.7668], ["O", 0.0195, 0.0658, 0.5517], ["Al", 0.939, 0.1333, 0.3412], ["O", 0.4163, 0.2248, 0.4166], ["O", 0.2807, 0.3687, 0.4425], ["O", 0.5897, 0.3786, 0.6937], ["Al", 0.5685, 0.0392, 0.5129], ["Al", 0.7412, 0.9682, 0.4651], ["Al", 0.9027, 0.1358, 0.5568], ["O", 0.2534, 0.9776, 0.4067], ["O", 0.287, 0.181, 0.3276], ["O", 0.1066, 0.1249, 0.6472], ["O", 0.3909, 0.2429, 0.6174], ["O", 0.8191, 0.9937, 0.61], ["Al", 0.6433, 0.5924, 0.5118], ["Al", 0.1933, 0.8274, 0.3681], ["O", 0.55, 0.5165, 0.5789], ["Al", 0.3964, 0.7779, 0.5899], ["O", 0.7359, 0.5567, 0.3506], ["O", 0.5629, 0.8962, 0.4715], ["Al", 0.1906, 0.1986, 0.2743], ["O", 0.2947, 0.8677, 0.7303], ["Al", 0.8772, 0.2806, 0.6636], ["O", 0.5148, 0.3848, 0.2905], ["O", 0.1328, 0.5858, 0.7551], ["Al", 0.0375, 0.5077, 0.3938], ["O", 0.065, 0.2305, 0.2981], ["O", 0.0389, 0.8534, 0.4911], ["O", 0.7878, 0.5879, 0.7226], ["Al", 0.6662, 0.6281, 0.3917], ["Al", 0.4434, 0.7449, 0.3553], ["O", 0.5902, 0.6384, 0.6757], ["O", 0.1125, 0.4777, 0.5753], ["Al", 0.132, 0.7253, 0.7356], ["Al", 0.2263, 0.1433, 0.783], ["Al", 0.0881, 0.7686, 0.6111], ["Al", 0.7403, 0.1892, 0.3905], ["O", 0.5812, 0.4118, 0.4903], ["O", 0.8529, 0.9645, 0.3138], ["O", 0.45, 0.0756, 0.2759], ["O", 0.572, 0.1923, 0.5496], ["O", 0.2791, 0.3912, 0.2631], ["Al", 0.165, 0.2484, 0.4889], ["O", 0.071, 0.0159, 0.2646], ["Al", 0.3761, 0.9954, 0.78], ["Al", 0.8775, 0.3752, 0.2899], ["Al", 0.4479, 0.7213, 0.4771], ["O", 0.5603, 0.7736, 0.6062], ["Al", 0.4814, 0.9828, 0.318], ["O", 0.3065, 0.2637, 0.8299], ["O", 0.5044, 0.1301, 0.7425], ["O", 0.2506, 0.4012, 0.7479], ["Al", 0.1829, 0.1333, 0.585], ["Al", 0.664, 0.3162, 0.5029], ["O", 0.3078, 0.2121, 0.7209], ["O", 0.4344, 0.0774, 0.6498], ["O", 0.4237, 0.6816, 0.7434], ["Al", 0.3227, 0.4997, 0.3922], ["Al", 0.4486, 0.3773, 0.4429], ["Al", 0.4221, 0.1212, 0.5848], ["O", 0.3208, 0.6362, 0.64], ["O", 0.3961, 0.588, 0.3256], ["O", 0.0301, 0.4304, 0.2574], ["O", 0.8335, 0.2158, 0.3289], ["O", 0.9377, 0.5037, 0.339], ["O", 0.3129, 0.1905, 0.2305], ["O", 0.6364, 0.1888, 0.4555], ["Al", 0.6104, 0.5333, 0.7211], ["O", 0.8654, 0.6572, 0.2728], ["O", 0.0405, 0.7227, 0.6779], ["O", 0.5238, 0.9561, 0.5762], ["O", 0.0707, 0.6815, 0.3993], ["Al", 0.4242, 0.2083, 0.2844], ["O", 0.509, 0.8819, 0.6738], ["Al", 0.6699, 0.1427, 0.7328], ["Al", 0.358, 0.4135, 0.8019], ["O", 0.3418, 0.8303, 0.3459], ["Al", 0.7692, 0.4341, 0.6962], ["O", 0.3281, 0.7092, 0.527], ["Al", 0.9248, 0.7542, 0.7166], ["O", 0.26, 0.2927, 0.5481], ["O", 0.0351, 0.6382, 0.5636], ["O", 0.8476, 0.9043, 0.4791], ["Al", 0.9323, 0.8809, 0.5397], ["Al", 0.6259, 0.9654, 0.8335], ["O", 0.2576, 0.0419, 0.5554], ["Al", 0.3903, 0.3863, 0.5945], ["O", 0.0782, 0.134, 0.7527], ["Al", 0.2286, 0.1249, 0.393], ["O", 0.6178, 0.8107, 0.8336], ["O", 0.1867, 0.1168, 0.4635], ["O", 0.738, 0.3769, 0.2649], ["O", 0.0562, 0.3401, 0.6762], ["Al", 0.5074, 0.673, 0.8017], ["O", 0.5328, 0.5315, 0.7802], ["O", 0.344, 0.5526, 0.8271], ["Al", 0.9925, 0.9281, 0.3273], ["O", 0.0541, 0.0729, 0.3733], ["O", 0.5594, 0.0915, 0.3719], ["O", 0.7682, 0.7256, 0.5585], ["O", 0.0315, 0.78, 0.7717], ["Al", 0.6508, 0.9704, 0.6262], ["O", 0.8594, 0.4359, 0.6407], ["Al", 0.9277, 0.6582, 0.3421], ["Al", 0.1781, 0.2661, 0.6975], ["O", 0.6271, 0.7612, 0.3825], ["Al", 0.4464, 0.4952, 0.2841], ["Al", 0.7094, 0.9103, 0.3492], ["O", 0.0832, 0.8322, 0.3216], ["O", 0.2903, 0.3945, 0.6446], ["Al", 0.1433, 0.4087, 0.2929], ["O", 0.8867, 0.3356, 0.4174], ["O", 0.8393, 0.3916, 0.5199], ["Al", 0.4431, 0.2125, 0.6891], ["Al", 0.6973, 0.4991, 0.2836], ["Al", 0.3755, 0.9147, 0.6704], ["Al", 0.2215, 0.987, 0.4858], ["O", 0.8956, 0.263, 0.5939], ["Al", 0.9332, 0.4404, 0.5805], ["O", 0.3668, 0.6641, 0.4167], ["Al", 0.1859, 0.465, 0.6343], ["Al", 0.9041, 0.8042, 0.4443], ["O", 0.6098, 0.6043, 0.2572], ["O", 0.5676, 0.8897, 0.3162], ["Al", 0.4598, 0.0983, 0.4246], ["O", 0.7771, 0.0451, 0.4004], ["O", 0.7989, 0.3151, 0.7258], ["O", 0.492, 0.4989, 0.3948], ["O", 0.7521, 0.6477, 0.4541], ["O", 0.446, 0.9383, 0.8289], ["Al", 0.1511, 0.6044, 0.5264], ["O", 0.0123, 0.2496, 0.4995], ["Al", 0.6399, 0.6771, 0.6071], ["O", 0.2681, 0.8258, 0.6164], ["H", 0.6572, 0.6973, 0.2465], ["H", 0.3498, 0.2601, 0.2038], ["H", 0.1169, 0.9735, 0.2487], ["H", 0.9253, 0.6666, 0.2446], ["H", 0.7282, 0.0605, 0.9147], ["H", 0.9975, 0.1221, 0.7694], ["H", 0.4181, 0.9404, 0.8643], ["H", 0.0997, 0.8705, 0.7879]]}, "definitions": "The barrier for holes is the channel's valence edge less the insulator's, and that for electrons is the insulator's conduction edge less the channel's. By our own rule, the glass's valence edge passes over one filled level for every 20 anions, which in oxides usually puts it 0.2 to 0.7 eV under the highest, and with nitrogen can put it further. Its conduction edge passes over up to as many empty levels that are spread over fewer than ten atoms.", "run_times": ["r²SCAN and HSE06 on the channel in our DFT code, 2 runs (3 to 12 atoms): 24 to 45 s each on 16 vCPUs (AMD EPYC, Intel Xeon).", "melt, quench and vibrations of the glass with PET-MAD, 6 runs (125 atoms): 1,840 to 2,189 s each on 4 vCPUs (Intel Xeon).", "r²SCAN relaxation of the glass in our DFT code, 6 runs (125 atoms): 111 to 282 s each on 16 vCPUs (AMD EPYC, Intel Xeon).", "levels of the glass in our DFT code, once with HSE06 and twice with dielectric-dependent PBE0, 6 runs (125 atoms): 141 to 354 s each on 16 vCPUs (AMD EPYC, Intel Xeon).", "melt and quench of the film with PET-MAD, 16 runs (157 atoms): 1,715 to 5,771 s each on 4 vCPUs (AMD EPYC).", "relaxation of the sheet on the film with PET-MAD and D3, 16 runs (193 atoms): 597 to 921 s each on 4 vCPUs (AMD EPYC).", "r²SCAN+rVV10 relaxation of the stack in our DFT code, 16 runs (193 atoms): 70 to 779 s each on 16 vCPUs (AMD EPYC, Intel Xeon)."]}